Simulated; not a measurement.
{"what": "Modifying a surface, as before an etch: O replaced by 2 Br, on bare rutile TiO₂(110)", "coverage": "4 exchanges in the cell, which is 3.5 per nm², or 2/3 for each (1×1) cell of the unreconstructed face", "series": "The coverage changes, through 1, 2, 3, 4 and 6 in the cell.", "method": "Plane-wave PAW DFT in our DFT code, with a smooth cutoff centred on 570 eV, a Γ-centred 2×2 mesh, a dipole correction, and Gaussian smearing of 0.02 eV, extrapolated to zero. Slabs and gases were relaxed in r²SCAN+rVV10. RPBE, rev-vdW-DF2 and HSE06 are single points on the r²SCAN+rVV10 structures and lattice, and of those only rev-vdW-DF2 has dispersion. The cell keeps the untreated lattice, so a modified layer can be strained. Energies have no zero-point, thermal or spin–orbit terms, and none is a barrier. Each slab's energy had a search for lower electronic states, spin-polarised ones included (a lighter one in HSE06). Each gas is the lowest of a few shapes, in each functional's own lowest spin, which needn't be the measured ground state.", "starting_surface": "Ti₃₆H₁₂O₇₈, over 114.8 Å². The slab was cut from the bulk crystal, with 3 trilayers, of which the lowest is held. Its back has split water, which stands in for the crystal below. Binding on this face swings with the number of layers. On the bare slab, split water is bound about 0.1 eV (8%) more strongly than the mean for six and seven layers, and NH₃ within 2% of it. The slab's highest filled level lies in its lower half, about 0.3 eV inside the upper half's gap.", "search": "Basin hopping with short anneals, on the learned potentials PET-MAD-XS and PET-MAD-S (1.6), which have no spin, tried 9,712 structures, with the added atoms on the surface, in its bonds and beneath it. From the lowest, 200 more were tried on another learned potential. The lowest structures at a lower coverage (repeated at other sites), at a neighbouring coverage (after a further search) and with other added elements were also tried here, first on a learned potential. The surface's own atoms could move, but none was added or lost beyond the exchange, which fixes only the net composition. A structure didn't count if a molecule had come off, if two like added atoms had bonded, if one lay among the held atoms, or if it stood over 6 Å above the starting top. DFT calculated 20 of them and relaxed 12, with PET-MAD-S choosing the optimiser's steps. The lowest in this cell needn't be the real surface's form, nor one that it can reach.", "known_errors": "This surface's values haven't been checked against measurements. On elemental metals, r²SCAN+rVV10 overbound 14 measured adatoms by a mean 12% of their bonds (0.41 eV), and RPBE erred by 5%. Against nine measured enthalpies of reactions among main-group gases, the bare electronic energies were off by a mean 2% (0.16 eV) in r²SCAN+rVV10, 8% in RPBE, 5% in rev-vdW-DF2 and 2% in HSE06. Against four of tungsten's fluorides, which also lack spin–orbit coupling, r²SCAN+rVV10 overbound by a mean 7% (0.9 eV). Removal energies haven't been checked against measurements, and aren't etch rates. They can jump by several eV between coverages, with how well the hole heals. Of about 1,600 whose remaining atoms another calculation also reached, a fifth were over 10% lower with the rest in its lowest known form. RPBE's removal energies can be far below the others'. In one test each on Si, TiN and HfO₂, relaxing the slabs in RPBE at its own volume raised them by 1, 5 and 19% (up to 0.65 eV), which closed under a fifth of that difference. A second search, twice as hard and from another seed, ended over 0.05 eV a cell above or below the first in 3 of 78 plain overlayers, and in 33 of 76 rebuilt layers. Those 33 differed by a median 3% of the mean reaction energy (0.04 eV), and four by over 10%. On the same structures and one k-point, VASP differed from our DFT code by a mean 0.7% in both 173 reaction energies (0.01 eV) and 100 removal energies (0.03 eV).", "lowest_structure_in_r²SCAN+rVV10": "The added atoms lie on the surface, and break none of its back bonds.", "reaction_energies_eV (negative is downhill)": [{"reaction": "O(surface) + 2 HBr(g) → 2 Br(surface) + H₂O(g)", "mean_from_the_starting_surface": {"r²SCAN+rVV10": -0.88, "RPBE": 0.14, "rev-vdW-DF2": -0.72, "HSE06": -0.39}, "methods_on_its_sign": "they disagree, though the two with dispersion agree", "mean_from_3_to_4_in_the_cell": {"r²SCAN+rVV10": -0.3, "RPBE": 0.91, "rev-vdW-DF2": -0.2, "HSE06": 0.32}}, {"reaction": "O(surface) + Br₂(g) → 2 Br(surface) + 1/2 O₂(g)", "mean_from_the_starting_surface": {"r²SCAN+rVV10": 0.56, "RPBE": 1.55, "rev-vdW-DF2": 0.82, "HSE06": 1.14}, "methods_on_its_sign": "they agree"}], "taking_off_an_atom": {"about": "The energy to take one atom of the surface into the gas, alone or with ligands from within 5 Å. PET-MAD-S ranked up to 12 unlike atoms that have enough within that reach, mostly with only their own and the nearest others, and DFT relaxed what the easiest of those left behind. That had no further search, so each value is an upper bound on its reaction's energy in this cell. A lone atom was taken from a modified site. Bonds and moves are net changes, since a like atom can drop into the hole. Only these products were tried.", "from_this_surface": [{"leaves_as": "TiBr₄(g)", "its_unpaired_electrons_in_r²SCAN+rVV10": 0, "energy_eV": {"r²SCAN+rVV10": 2.72, "RPBE": -1.35, "rev-vdW-DF2": 2.09, "HSE06": 0.86}, "methods_on_the_sign": "they disagree, though the two with dispersion agree", "bonds_cut": {"Ti–O": 4, "Ti–Br": 4}, "its_ligands": "It had 2 of its 4 ligands, and took 2 from other atoms.", "atoms_tried": 5, "largest_move_of_the_rest_Å": 0.4}]}, "the_modified_layer": {"about": "All in r²SCAN+rVV10, as means over each group. For the surface's own atoms, two numbers are the values before and after the modification. Bonds are judged by distance. A back bond joins two of the starting surface's atoms, other than H and terminal groups, and counts as broken once it's 25% longer or another atom has gone into it. ICOHP (more negative for a stronger covalent bond, and not a bond energy) and the bond order ICOBI come from our DFT code's own, still provisional projection, and compare only between bonds of the same elements. Bader's charges are left out where their basins are in doubt. Löwdin's depend on the projection, and show only trends.", "added_atoms": [{"atoms": "4 Br, bonded to 2 Ti", "height_over_those_Å": 2.06, "Bader_charge_e": -0.49, "Löwdin_charge_e": -0.18, "Br–Ti": {"length_Å": 2.562, "range_Å": [2.46, 2.66], "ICOHP_eV": -2.68, "ICOBI": 0.53}}, {"atoms": "4 Br, bonded to 1 Ti", "height_over_those_Å": 2.37, "Bader_charge_e": -0.45, "Löwdin_charge_e": -0.22, "Br–Ti": {"length_Å": 2.388, "ICOHP_eV": -4.29, "ICOBI": 1.05}}], "lowest_and_highest_added_atom_over_the_starting_top_Å": [0.74, 1.28], "mean_distance_to_the_nearest_like_added_atom_Å": {"Br": 3.44}, "the_surface's_atoms": [{"atoms": "8 Ti, bonded to 1 Br of the added atoms", "rise_Å": 0.08, "Bader_charge_e": [2.33, 2.27], "change_of_Löwdin_charge_e": -0.12, "back_bonds_an_atom": {"before": 5.5, "kept": 5.0, "lost_in_the_exchange": 0.5}, "kept_back_bonds": {"to": "O", "length_Å": [1.961, 1.973], "ICOHP_eV": [-4.24, -4.06], "ICOBI": [0.636, 0.594]}}, {"atoms": "2 Ti, bonded to 2 Br of the added atoms", "rise_Å": -0.28, "Bader_charge_e": [2.34, 2.24], "change_of_Löwdin_charge_e": -0.13, "back_bonds_an_atom": {"before": 6.0, "kept": 4.0, "lost_in_the_exchange": 2.0}, "kept_back_bonds": {"to": "O", "length_Å": [2.059, 1.913], "ICOHP_eV": [-3.21, -4.71], "ICOBI": [0.433, 0.714]}}], "broken_back_bonds_in_the_cell": 0}, "levels_eV": {"about": "The edges are the highest filled and lowest empty levels on the mesh, from the vacuum over the top face. The whole slab's are often states of its untreated back, so the upper half's take only levels with a third or more of their weight above about the starting slab's middle, and can jump by 1 eV or more as a level crosses that share. They are a thin slab's, which may be surface states, and aren't the bulk's ionisation energy or electron affinity.", "edges": {"r²SCAN+rVV10": {"before": {"whole_slab": [-7.53, -5.29], "upper_half": [-7.93, -5.29]}, "after": {"whole_slab": [-7.33, -6.08], "upper_half": [-7.33, -5.88]}}, "HSE06": {"before": {"whole_slab": [-8.27, -4.87], "upper_half": [-8.65, -4.87]}, "after": {"whole_slab": [-7.75, -5.72], "upper_half": [-7.75, -5.5]}}}, "rise_of_the_vacuum_level_over_the_held_atoms'_potential": {"r²SCAN+rVV10": 0.86, "RPBE": 0.84, "rev-vdW-DF2": 0.69, "HSE06": 0.9}}, "other_structures": {"others_that_r²SCAN+rVV10_relaxed_to_within_0.01_to_0.2_eV_a_cell": 2}, "structure": {"about": "Relaxed in r²SCAN+rVV10, in Cartesian Å, and without its 84 deepest atoms.", "cell": [[10.972, 0.0, 0.0], [3.312, 10.46, 0.0], [0.0, 0.0, 30.0]], "added": ["Br 7.06 4.87 13.36", "Br 13.95 10.46 13.36", "Br 2.76 1.72 13.36", "Br 9.64 7.31 13.36", "Br 5.38 7.93 12.86", "Br 11.32 4.25 12.86", "Br 6.69 0.86 12.82", "Br 2.86 6.09 12.81"], "others": ["O 7.68 9.62 11.96", "O 9.02 2.57 11.96", "Ti 7.16 5.18 11.00", "Ti 2.43 1.72 10.99", "Ti 10.96 0.00 10.99", "Ti 9.54 7.00 10.99", "Ti 6.55 8.78 10.87", "Ti 10.16 3.39 10.86", "O 7.60 7.09 10.86", "O 11.46 1.88 10.86", "O 5.24 10.30 10.86", "O 9.10 5.09 10.86", "O 5.20 5.37 10.84", "O 2.85 3.65 10.84", "O 2.88 8.53 10.84", "O 11.50 6.81 10.84", "Ti 7.93 1.77 10.77", "Ti 8.77 10.41 10.77", "O 9.01 0.10 10.75", "O 10.03 8.89 10.75", "O 6.67 3.30 10.74", "O 4.38 1.62 10.74", "Ti 12.61 5.20 10.74", "Ti 4.09 6.99 10.74", "Ti 11.93 8.70 10.51", "Ti 4.77 3.49 10.51", "O 2.87 6.09 9.61", "O 5.25 7.83 9.59", "O 11.46 4.34 9.59", "O 6.70 0.86 9.51", "O 9.07 2.60 9.48", "O 7.63 9.58 9.48", "O 14.28 10.45 8.83", "O 9.55 6.99 8.83", "O 7.14 5.20 8.83", "O 2.42 1.75 8.83", "O 4.75 3.51 8.75", "O 11.94 8.68 8.75"]}, "beyond_DFT": {"method": "The RPA is exact exchange and the random-phase approximation's correlation on PBEsol's orbitals, in our DFT code, as single points without spin on the r²SCAN+rVV10 structures, and rSE adds renormalised single excitations. The slabs have one shifted k-point, or 2×2 where that needed a large correction, and 10 Å or more of vacuum, and the response a cutoff of 200 eV, with our DFT code's own corrections for the mesh and that cutoff. A 2×2 mesh moved three such energies by at most 2%, and six with large corrections by 1 to 22% (about 0.02 eV at most). 400 eV moved three on Si(100) by about 1%. These values haven't been checked against measurements.", "k_mesh": "1×1", "reaction": "O(surface) + 2 HBr(g) → 2 Br(surface) + H₂O(g)", "mean_from_the_starting_surface_eV": {"RPA": -0.74, "RPA+rSE": -1.26}, "doubts": ["rSE may overbind on a metal with an empty d shell: against 13 measured adsorptions on TiO₂ it did so by a mean 29% (0.23 eV), where the plain RPA erred by 8%."]}, "run_times": ["r²SCAN+rVV10 relaxation of the starting surface in our DFT code, with other functionals' single points (126 atoms): 2,396 s on 16 vCPUs (Intel Xeon).", "r²SCAN+rVV10 relaxations of a gas in our DFT code, with other functionals' single points, 5 runs (2 to 5 atoms): 143 to 800 s each on 8 vCPUs (AMD EPYC).", "relaxations with the treatment undone, on the learned potential PET-MAD-S (1.6): 168 s on 16 vCPUs (Intel Xeon).", "HSE06 single points in our DFT code, from r²SCAN+rVV10's states, 2 runs (126 to 130 atoms): 1,237 to 2,755 s each on 32 vCPUs (AMD EPYC 9755, Intel Xeon).", "basin hopping on the learned potentials PET-MAD-XS and PET-MAD-S (1.6), 3 runs (130 atoms): 2,199 to 4,327 s each on 16 vCPUs (AMD EPYC, Intel Xeon).", "random changes to structures, with no calculation: 11 s on 4 vCPUs (AMD EPYC).", "relaxations with a learned potential, and not DFT, 4 runs (130 atoms): 2 to 40 s each on one shared H100.", "r²SCAN+rVV10 relaxations of a coverage's candidates in our DFT code, with other functionals' single points (130 atoms): 7,051 s on 16 vCPUs (Intel Xeon).", "r²SCAN+rVV10 relaxations of the surfaces that products leave behind, in our DFT code, with other functionals' single points (125 atoms): 1,773 s on 16 vCPUs (Intel Xeon).", "the RPA on PBEsol's orbitals, in our DFT code, 3 runs (3 to 130 atoms): 14 to 52 s each on one H100.", "the RPA on PBEsol's orbitals, in our DFT code (2 atoms): 13 s on one H200."]}